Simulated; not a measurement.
{"material": "In₀.₆₈₇₅Ga₀.₃₁₂₅P/MgS₀.₅₆₂₅Se₀.₃₇₅Te₀.₀₆₂₅ on In₀.₆₈₇₅Ga₀.₃₁₂₅P(110)", "family": "junctions between semiconductors of different families", "design": {"substrate": "In0.6875Ga0.3125P", "face": "110", "first": "In0.6875Ga0.3125P", "second": "MgS0.5625Se0.375Te0.0625"}, "junction": "In₀.₆₈₇₅Ga₀.₃₁₂₅P/MgS₀.₅₆₂₅Se₀.₃₇₅Te₀.₀₆₂₅ on In₀.₆₈₇₅Ga₀.₃₁₂₅P(110)", "substrate": "In0.6875Ga0.3125P", "face": "110", "method": "VASP. Each layer is strained to the substrate's lattice and relaxed in r²SCAN+rVV10. Its band edges are HSE06's, plus the shift that spin–orbit coupling gives the valence edge in r²SCAN. A superlattice of the two, relaxed in r²SCAN, lines them up. An alloy's conduction edge is the centre of its lowest unfolded valley. Its valence edge comes from the centre of its cell's three top levels, split again by the standard three-band formula, with its parents' calculated splitting under this strain and the cell's own strength of spin–orbit coupling.", "check_against_measurements": {"summary": "Against 14 measured junctions between families, the barrier for holes missed by 0.38 eV on average and by up to 0.75. Ten have germanium or its tin alloy as one side, six of them from one laboratory, and all ten steps came out too large in size. Only two join a III–V to a II–VI, and both came out about 0.2 eV too small. The other two, with silicon and copper chloride, came out 0.6 eV too small, and silicon-rich layers were left out of these rules after that was seen. Ten were measured on (001), where the offset depends on the interface's make-up, and all were calculated on (110). Barriers for electrons missed by 0.34 on average, their changes were no better than predicting none, and the gaps weren't scored.", "properties": {"barrier for holes": {"bar": "missed, with values 0.38 eV off on average against a bar of 0.34, though its error in a change is 0.17 where predicting no change has 0.49", "least_change_taken_as_resolved": "0.65 eV"}}, "failed": {"barrier for electrons": "an error in a change of 0.34 eV, against a bar of 0.17 and 0.33 for predicting no change"}}, "limits": "The atoms are at rest and the interfaces abrupt. Each layer is taken as coherent and uniform, whether or not it could be grown so. This method's gaps are mostly too small, by up to about 0.3 eV in cubic III–V compounds, 0.5 in cubic II–VI ones and 0.9 in ZnO, so it can close a narrow gap that is really open. Real interfaces between families mix and dope each other, which is left out. Against the centre of the top levels in cells of 256 atoms, in r²SCAN without spin–orbit coupling, an alloy's valence edge was mostly within 0.04 eV, but up to 0.12 too low in alloys of very unlike anions, whose highest, partly localised level lay up to 0.18 above it. The small cell also mixes the valleys, so the conduction edge can lie 0.3 eV above the cell's lowest level, and is then uncertain by about 0.1.", "definition": "A barrier is the step in energy that a carrier meets in passing from the first layer into the second, as the mean of the superlattice's two interfaces. For electrons it is the second layer's conduction edge less the first's, and for holes the first layer's valence edge less the second's.", "barriers_eV": {"HSE06": {"electrons": 0.579, "holes": 1.387}, "HSE06 with spin–orbit coupling": {"electrons": 0.579, "holes": 1.287}}, "alignment_as_calculated": "of type I, with both carriers in the first layer, though its smaller barrier is near enough to zero for the method's error to change the type", "first_layer": {"material": "In0.6875Ga0.3125P", "cell": "one special quasirandom structure of 32 atoms", "unstrained_a_by_Vegards_law_A": 5.744, "mean_strain_in_plane_percent": 0.0, "strain_along_growth_axis_percent": 0.0, "mean_tensile_stress_in_plane_GPa": -0.0, "mean_bond_lengths_A": {"Ga–P": 2.392, "In–P": 2.534}, "band_gap_eV": {"HSE06": 1.664, "HSE06 with spin–orbit coupling": 1.636}, "HSE06_valleys_above_conduction_edge_eV": {"Γ": [0.0], "L": [0.54, 0.53, 0.56, 0.54], "X": [0.67, 0.67, 0.59], "Δ": [0.71, 0.71, 0.62]}, "splitting_of_top_two_valence_bands_from_its_parents_under_this_strain_eV": 0.0, "small_cells_own_highest_level_above_the_valence_edge_eV": 0.016, "structure_before_relaxing": {"cell_A": [[8.123, 0.0, 0.0], [0.0, 11.488, 0.0], [0.0, 0.0, 8.123]], "symbols": ["In", "P", "In", "P", "Ga", "P", "In", "P", "In", "P", "In", "P", "In", "P", "Ga", "P", "In", "P", "In", "P", "In", "P", "In", "P", "In", "P", "Ga", "P", "Ga", "P", "Ga", "P"], "positions_A": [[0.0, 0.0, 1.015], [0.0, 1.436, 3.046], [2.031, 2.872, 3.046], [2.031, 4.308, 1.015], [0.0, 0.0, 5.077], [0.0, 1.436, 7.108], [2.031, 2.872, 7.108], [2.031, 4.308, 5.077], [0.0, 5.744, 1.015], [0.0, 7.18, 3.046], [2.031, 8.616, 3.046], [2.031, 10.052, 1.015], [0.0, 5.744, 5.077], [0.0, 7.18, 7.108], [2.031, 8.616, 7.108], [2.031, 10.052, 5.077], [4.062, 0.0, 1.015], [4.062, 1.436, 3.046], [6.092, 2.872, 3.046], [6.092, 4.308, 1.015], [4.062, 0.0, 5.077], [4.062, 1.436, 7.108], [6.092, 2.872, 7.108], [6.092, 4.308, 5.077], [4.062, 5.744, 1.015], [4.062, 7.18, 3.046], [6.092, 8.616, 3.046], [6.092, 10.052, 1.015], [4.062, 5.744, 5.077], [4.062, 7.18, 7.108], [6.092, 8.616, 7.108], [6.092, 10.052, 5.077]]}, "structure_after_relaxing": {"cell_A": [[8.123, 0.0, 0.0], [0.0, 11.488, 0.0], [0.0, 0.0, 8.123]], "symbols": ["In", "P", "In", "P", "Ga", "P", "In", "P", "In", "P", "In", "P", "In", "P", "Ga", "P", "In", "P", "In", "P", "In", "P", "In", "P", "In", "P", "Ga", "P", "Ga", "P", "Ga", "P"], "positions_A": [[-0.021, -0.083, 1.0], [0.001, 1.313, 3.161], [2.027, 2.873, 3.088], [2.021, 4.336, 1.018], [-0.018, -0.083, 5.098], [-0.012, 1.344, 6.997], [2.025, 2.882, 7.068], [2.136, 4.46, 5.075], [-0.017, 5.821, 0.993], [-0.098, 7.269, 3.045], [2.034, 8.617, 3.079], [2.04, 9.933, 0.912], [-0.014, 5.823, 5.095], [0.002, 7.35, 7.104], [2.027, 8.623, 7.068], [1.933, 10.046, 5.173], [4.08, -0.088, 0.998], [4.058, 1.378, 3.047], [6.095, 2.863, 3.091], [6.103, 4.305, 1.011], [4.078, -0.087, 5.095], [4.067, 1.41, 7.108], [6.095, 2.873, 7.07], [5.991, 4.429, 5.09], [4.08, 5.828, 0.996], [4.162, 7.215, 3.151], [6.095, 8.61, 3.082], [6.08, 9.853, 1.018], [4.083, 5.843, 5.092], [4.062, 7.296, 6.999], [6.097, 8.617, 7.075], [6.186, 9.966, 5.078]]}}, "second_layer": {"material": "MgS0.5625Se0.375Te0.0625", "cell": "one special quasirandom structure of 32 atoms", "unstrained_a_by_Vegards_law_A": 5.805, "mean_strain_in_plane_percent": -1.05, "strain_along_growth_axis_percent": 0.96, "mean_tensile_stress_in_plane_GPa": -0.9, "mean_bond_lengths_A": {"Mg–S": 2.454, "Mg–Se": 2.552, "Mg–Te": 2.711}, "band_gap_eV": {"HSE06": 3.63, "HSE06 with spin–orbit coupling": 3.501}, "HSE06_valleys_above_conduction_edge_eV": {"Γ": [0.0], "X": [0.45, 0.45, 0.4], "Δ": [0.64, 0.64, 0.6], "L": [1.68, 1.68, 1.59, 1.58]}, "splitting_of_top_two_valence_bands_from_its_parents_under_this_strain_eV": 0.071, "small_cells_own_highest_level_above_the_valence_edge_eV": 0.033, "structure_before_relaxing": {"cell_A": [[8.123, 0.0, 0.0], [0.0, 11.488, 0.0], [0.0, 0.0, 8.262]], "symbols": ["Mg", "S", "Mg", "S", "Mg", "S", "Mg", "S", "Mg", "S", "Mg", "S", "Mg", "S", "Mg", "Se", "Mg", "Se", "Mg", "S", "Mg", "Se", "Mg", "Se", "Mg", "S", "Mg", "Se", "Mg", "Te", "Mg", "Se"], "positions_A": [[0.0, 0.0, 1.033], [0.0, 1.436, 3.098], [2.031, 2.872, 3.098], [2.031, 4.308, 1.033], [0.0, 0.0, 5.164], [0.0, 1.436, 7.229], [2.031, 2.872, 7.229], [2.031, 4.308, 5.164], [0.0, 5.744, 1.033], [0.0, 7.18, 3.098], [2.031, 8.616, 3.098], [2.031, 10.052, 1.033], [0.0, 5.744, 5.164], [0.0, 7.18, 7.229], [2.031, 8.616, 7.229], [2.031, 10.052, 5.164], [4.062, 0.0, 1.033], [4.062, 1.436, 3.098], [6.092, 2.872, 3.098], [6.092, 4.308, 1.033], [4.062, 0.0, 5.164], [4.062, 1.436, 7.229], [6.092, 2.872, 7.229], [6.092, 4.308, 5.164], [4.062, 5.744, 1.033], [4.062, 7.18, 3.098], [6.092, 8.616, 3.098], [6.092, 10.052, 1.033], [4.062, 5.744, 5.164], [4.062, 7.18, 7.229], [6.092, 8.616, 7.229], [6.092, 10.052, 5.164]]}, "structure_after_relaxing": {"cell_A": [[8.123, 0.0, 0.0], [0.0, 11.488, 0.0], [0.0, 0.0, 8.288]], "symbols": ["Mg", "S", "Mg", "S", "Mg", "S", "Mg", "S", "Mg", "S", "Mg", "S", "Mg", "S", "Mg", "Se", "Mg", "Se", "Mg", "S", "Mg", "Se", "Mg", "Se", "Mg", "S", "Mg", "Se", "Mg", "Te", "Mg", "Se"], "positions_A": [[0.067, 0.106, 1.041], [0.019, 1.446, 3.088], [1.933, 2.926, 3.108], [1.978, 4.28, 1.065], [0.006, 0.166, 5.176], [0.024, 1.478, 7.272], [1.975, 2.976, 7.253], [1.975, 4.281, 5.152], [0.006, 5.743, 1.04], [0.024, 7.128, 3.081], [2.02, 8.557, 3.045], [1.977, 10.06, 1.082], [0.079, 5.834, 5.176], [0.016, 7.124, 7.278], [1.843, 8.73, 7.33], [1.974, 10.043, 5.146], [3.999, -0.056, 1.035], [4.035, 1.47, 3.086], [6.176, 2.857, 3.042], [6.149, 4.285, 1.063], [4.056, 0.005, 5.178], [4.042, 1.469, 7.271], [6.151, 2.911, 7.314], [6.162, 4.287, 5.151], [4.062, 5.567, 1.204], [4.042, 7.131, 3.085], [6.103, 8.494, 3.104], [6.148, 10.062, 1.076], [4.003, 5.627, 5.01], [4.03, 7.127, 7.272], [6.258, 8.66, 7.252], [6.147, 10.055, 5.136]]}}, "superlattice_before_relaxing": {"cell_A": [[8.123, 0.0, 0.0], [0.0, 11.488, 0.0], [0.0, 0.0, 32.823]], "symbols": ["In", "P", "In", "P", "Ga", "P", "In", "P", "In", "P", "In", "P", "In", "P", "Ga", "P", "In", "P", "In", "P", "In", "P", "In", "P", "In", "P", "Ga", "P", "Ga", "P", "Ga", "P", "In", "P", "In", "P", "Ga", "P", "In", "P", "In", "P", "In", "P", "In", "P", "Ga", "P", "In", "P", "In", "P", "In", "P", "In", "P", "In", "P", "Ga", "P", "Ga", "P", "Ga", "P", "Mg", "S", "Mg", "S", "Mg", "S", "Mg", "S", "Mg", "S", "Mg", "S", "Mg", "S", "Mg", "Se", "Mg", "Se", "Mg", "S", "Mg", "Se", "Mg", "Se", "Mg", "S", "Mg", "Se", "Mg", "Te", "Mg", "Se", "Mg", "S", "Mg", "S", "Mg", "S", "Mg", "S", "Mg", "S", "Mg", "S", "Mg", "S", "Mg", "Se", "Mg", "Se", "Mg", "S", "Mg", "Se", "Mg", "Se", "Mg", "S", "Mg", "Se", "Mg", "Te", "Mg", "Se"], "positions_A": [[8.102, 11.405, 1.0], [0.001, 1.313, 3.161], [2.027, 2.873, 3.088], [2.021, 4.336, 1.018], [8.105, 11.405, 5.098], [8.111, 1.344, 6.997], [2.025, 2.882, 7.068], [2.136, 4.46, 5.075], [8.106, 5.821, 0.993], [8.025, 7.269, 3.045], [2.034, 8.617, 3.079], [2.04, 9.933, 0.912], [8.109, 5.823, 5.095], [0.002, 7.35, 7.104], [2.027, 8.623, 7.068], [1.933, 10.046, 5.173], [4.08, 11.4, 0.998], [4.058, 1.378, 3.047], [6.095, 2.863, 3.091], [6.103, 4.305, 1.011], [4.078, 11.401, 5.095], [4.067, 1.41, 7.108], [6.095, 2.873, 7.07], [5.991, 4.429, 5.09], [4.08, 5.828, 0.996], [4.162, 7.215, 3.151], [6.095, 8.61, 3.082], [6.08, 9.853, 1.018], [4.083, 5.843, 5.092], [4.062, 7.296, 6.999], [6.097, 8.617, 7.075], [6.186, 9.966, 5.078], [8.102, 11.405, 9.123], [0.001, 1.313, 11.284], [2.027, 2.873, 11.211], [2.021, 4.336, 9.141], [8.105, 11.405, 13.222], [8.111, 1.344, 15.12], [2.025, 2.882, 15.191], [2.136, 4.46, 13.199], [8.106, 5.821, 9.116], [8.025, 7.269, 11.168], [2.034, 8.617, 11.202], [2.04, 9.933, 9.036], [8.109, 5.823, 13.218], [0.002, 7.35, 15.227], [2.027, 8.623, 15.192], [1.933, 10.046, 13.297], [4.08, 11.4, 9.121], [4.058, 1.378, 11.17], [6.095, 2.863, 11.214], [6.103, 4.305, 9.134], [4.078, 11.401, 13.218], [4.067, 1.41, 15.231], [6.095, 2.873, 15.193], [5.991, 4.429, 13.213], [4.08, 5.828, 9.119], [4.162, 7.215, 11.274], [6.095, 8.61, 11.206], [6.08, 9.853, 9.142], [4.083, 5.843, 13.215], [4.062, 7.296, 15.122], [6.097, 8.617, 15.198], [6.186, 9.966, 13.202], [0.067, 0.106, 17.288], [0.019, 1.446, 19.334], [1.933, 2.926, 19.355], [1.978, 4.28, 17.311], [0.006, 0.166, 21.422], [0.024, 1.478, 23.519], [1.975, 2.976, 23.499], [1.975, 4.281, 21.399], [0.006, 5.743, 17.286], [0.024, 7.128, 19.328], [2.02, 8.557, 19.292], [1.977, 10.06, 17.329], [0.079, 5.834, 21.423], [0.016, 7.124, 23.525], [1.843, 8.73, 23.577], [1.974, 10.043, 21.393], [3.999, 11.432, 17.281], [4.035, 1.47, 19.332], [6.176, 2.857, 19.289], [6.149, 4.285, 17.309], [4.056, 0.005, 21.425], [4.042, 1.469, 23.518], [6.151, 2.911, 23.56], [6.162, 4.287, 21.397], [4.062, 5.567, 17.45], [4.042, 7.131, 19.332], [6.103, 8.494, 19.351], [6.148, 10.062, 17.323], [4.003, 5.627, 21.257], [4.03, 7.127, 23.518], [6.258, 8.66, 23.499], [6.147, 10.055, 21.383], [0.067, 0.106, 25.576], [0.019, 1.446, 27.623], [1.933, 2.926, 27.643], [1.978, 4.28, 25.599], [0.006, 0.166, 29.711], [0.024, 1.478, 31.807], [1.975, 2.976, 31.788], [1.975, 4.281, 29.687], [0.006, 5.743, 25.574], [0.024, 7.128, 27.616], [2.02, 8.557, 27.58], [1.977, 10.06, 25.617], [0.079, 5.834, 29.711], [0.016, 7.124, 31.813], [1.843, 8.73, 31.865], [1.974, 10.043, 29.681], [3.999, 11.432, 25.569], [4.035, 1.47, 27.621], [6.176, 2.857, 27.577], [6.149, 4.285, 25.597], [4.056, 0.005, 29.713], [4.042, 1.469, 31.806], [6.151, 2.911, 31.849], [6.162, 4.287, 29.686], [4.062, 5.567, 25.738], [4.042, 7.131, 27.62], [6.103, 8.494, 27.639], [6.148, 10.062, 25.611], [4.003, 5.627, 29.545], [4.03, 7.127, 31.806], [6.258, 8.66, 31.787], [6.147, 10.055, 29.671]]}, "superlattice_after_relaxing": {"cell_A": [[8.123, 0.0, 0.0], [0.0, 11.488, 0.0], [0.0, 0.0, 32.823]], "symbols": ["In", "P", "In", "P", "Ga", "P", "In", "P", "In", "P", "In", "P", "In", "P", "Ga", "P", "In", "P", "In", "P", "In", "P", "In", "P", "In", "P", "Ga", "P", "Ga", "P", "Ga", "P", "In", "P", "In", "P", "Ga", "P", "In", "P", "In", "P", "In", "P", "In", "P", "Ga", "P", "In", "P", "In", "P", "In", "P", "In", "P", "In", "P", "Ga", "P", "Ga", "P", "Ga", "P", "Mg", "S", "Mg", "S", "Mg", "S", "Mg", "S", "Mg", "S", "Mg", "S", "Mg", "S", "Mg", "Se", "Mg", "Se", "Mg", "S", "Mg", "Se", "Mg", "Se", "Mg", "S", "Mg", "Se", "Mg", "Te", "Mg", "Se", "Mg", "S", "Mg", "S", "Mg", "S", "Mg", "S", "Mg", "S", "Mg", "S", "Mg", "S", "Mg", "Se", "Mg", "Se", "Mg", "S", "Mg", "Se", "Mg", "Se", "Mg", "S", "Mg", "Se", "Mg", "Te", "Mg", "Se"], "positions_A": [[8.108, 11.52, 1.196], [0.0, 1.448, 3.297], [2.02, 2.978, 3.125], [2.005, 4.291, 0.971], [8.111, 11.479, 5.184], [8.115, 1.432, 7.067], [2.03, 2.97, 7.111], [2.144, 4.559, 5.122], [8.102, 5.764, 1.065], [8.026, 7.347, 3.027], [2.031, 8.718, 3.098], [1.999, 10.064, 0.958], [8.115, 5.921, 5.116], [0.005, 7.429, 7.149], [2.028, 8.712, 7.134], [1.937, 10.116, 5.226], [4.072, 11.443, 1.096], [4.057, 1.488, 3.091], [6.099, 2.97, 3.138], [6.12, 4.241, 0.965], [4.079, 11.486, 5.132], [4.07, 1.491, 7.155], [6.097, 2.963, 7.12], [5.989, 4.533, 5.143], [4.085, 5.677, 1.257], [4.164, 7.307, 3.219], [6.107, 8.718, 3.145], [6.113, 9.982, 1.133], [4.083, 5.955, 5.172], [4.064, 7.386, 7.079], [6.101, 8.701, 7.142], [6.189, 10.043, 5.155], [8.107, 11.495, 9.191], [0.004, 1.397, 11.346], [2.031, 2.95, 11.267], [2.024, 4.413, 9.196], [8.108, 11.506, 13.294], [8.124, 1.387, 15.23], [2.032, 2.891, 15.176], [2.14, 4.541, 13.259], [8.111, 5.904, 9.173], [8.029, 7.34, 11.24], [2.038, 8.698, 11.273], [2.041, 10.019, 9.105], [8.113, 5.903, 13.31], [0.005, 7.345, 15.378], [2.012, 8.615, 15.182], [1.936, 10.137, 13.373], [4.083, 11.489, 9.183], [4.063, 1.453, 11.247], [6.097, 2.947, 11.286], [6.108, 4.383, 9.199], [4.084, 11.507, 13.329], [4.054, 1.44, 15.405], [6.089, 2.872, 15.224], [5.991, 4.504, 13.303], [4.082, 5.903, 9.181], [4.166, 7.291, 11.326], [6.1, 8.689, 11.241], [6.086, 9.941, 9.195], [4.084, 5.932, 13.275], [4.058, 7.319, 15.199], [6.113, 8.582, 15.1], [6.19, 10.055, 13.223], [0.072, -0.084, 17.268], [0.02, 1.375, 19.251], [1.948, 2.865, 19.298], [2.014, 4.337, 17.325], [0.002, 0.122, 21.357], [0.024, 1.393, 23.474], [1.968, 2.892, 23.454], [1.968, 4.191, 21.357], [0.001, 5.756, 17.337], [0.019, 7.079, 19.396], [2.023, 8.469, 19.263], [2.022, 9.882, 17.236], [0.067, 5.729, 21.427], [0.02, 7.061, 23.488], [1.862, 8.646, 23.488], [1.972, 9.999, 21.326], [3.985, 11.347, 17.308], [4.033, 1.399, 19.331], [6.163, 2.79, 19.223], [6.103, 4.348, 17.33], [4.056, -0.05, 21.413], [4.039, 1.401, 23.495], [6.156, 2.819, 23.513], [6.155, 4.188, 21.351], [4.056, 5.747, 17.208], [4.037, 7.067, 19.27], [6.092, 8.403, 19.321], [6.095, 9.908, 17.225], [3.997, 5.529, 21.166], [4.04, 7.041, 23.425], [6.258, 8.586, 23.435], [6.146, 10.004, 21.323], [0.066, 0.008, 25.526], [0.019, 1.373, 27.554], [1.938, 2.849, 27.56], [1.973, 4.216, 25.534], [0.001, 0.081, 29.633], [0.008, 1.375, 31.753], [1.957, 2.891, 31.704], [1.965, 4.198, 29.602], [-0.0, 5.676, 25.522], [0.021, 7.055, 27.55], [2.019, 8.473, 27.467], [1.98, 9.978, 25.524], [0.063, 5.738, 29.62], [0.001, 7.105, 31.673], [1.844, 8.682, 31.723], [1.976, 9.976, 29.539], [3.995, 11.35, 25.52], [4.035, 1.398, 27.555], [6.173, 2.775, 27.48], [6.147, 4.218, 25.523], [4.063, -0.09, 29.621], [4.05, 1.404, 31.687], [6.161, 2.828, 31.734], [6.152, 4.205, 29.579], [4.06, 5.495, 25.656], [4.038, 7.046, 27.552], [6.1, 8.409, 27.592], [6.139, 9.974, 25.56], [3.993, 5.534, 29.472], [4.056, 7.124, 31.687], [6.273, 8.676, 31.822], [6.15, 9.973, 29.629]]}, "run_times": ["r²SCAN+rVV10 relaxation of a strained layer in VASP, 2 runs (32 atoms): 1,560 to 3,068 s each on 16 vCPUs (AMD EPYC).", "r²SCAN and HSE06 levels of a strained layer in VASP, 2 runs (32 atoms): 1,580 to 1,624 s each on 16 vCPUs (AMD EPYC).", "r²SCAN levels of a strained layer, without and with spin–orbit coupling, in VASP, 2 runs (32 atoms): 305 to 469 s each on 16 vCPUs (AMD EPYC).", "r²SCAN relaxation of the superlattice in VASP (128 atoms): 3,758 s on 60 vCPUs (AMD EPYC)."]}